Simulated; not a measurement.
{"title": "Re dissolved in Ta₂N", "series": ["Guests in Ta₂N, between the sites", "Guests in Ta₂N, on the Ta site", "Re in conducting nitrides, between the sites", "Re in conducting nitrides, on a metal's site"], "method": "Plane-wave PAW DFT in our DFT code, in a neutral periodic cell of the ideal crystal, of fixed size, at 0 K, with no zero-point energy or spin–orbit coupling. The learned potential PET-OMat-S 1.0 proposed starting structures, and gives none of the values. r²SCAN relaxed them with quicker settings: a 2×2×2 k-mesh, a smearing of 0.2 eV, coarser grids, larger cores for a host's late metals, and plane waves that fade out around 390 eV. r²SCAN's energies are single points at those structures, on a 6×6×6 mesh (interpolated from a coarser one) with that cutoff at 510 eV and a search for lower electronic and magnetic states, and are extrapolated from a smearing of 0.1 eV to none. PBEsol, RPBE and optB86b-vdW gave single points on the coarse mesh, with spin only where r²SCAN has moments and with those structures stretched to each one's own lattice, and take r²SCAN's correction for the mesh. As a second code, VASP repeated r²SCAN's single points on the coarse mesh, at 600 eV and with its own PAW datasets, and takes the same correction. It's left out where its run seems to have lost the guest's moment, or didn't converge. Tantalum has 13 valence electrons.", "definitions": "A solution energy is that of putting one guest atom in the crystal, and is positive where that costs energy. The guest comes from hexagonal close-packed Re. A removed host atom goes to a reservoir at either of two limits. Each is where the host meets that pure element (body-centred cubic Ta; N₂ gas) or, if that comes first, where the other element's vacancies cost nothing. Each method has its own limits, which are named as in r²SCAN. These are outer bounds, which ignore antisites, the host's other compounds and any that the guest would form. A relaxation volume is by how much the defect would swell the crystal at a fixed shape (which the bulk modulus also assumes), from the cell's pressure. The strain energy is roughly what that swelling would take off the solution energy, and hasn't been taken off. A route's highest saddle includes the making of any vacancy, and so is its activation energy in equilibrium, along its easiest direction. Routes and sites that aren't listed aren't compared, and may be lower.", "known_errors": "These solution energies haven't been checked against measurements. Interstitials' barriers in compounds haven't been checked against measurements. In compounds, activation energies were on average 51% off the measured ones, and 9 of 10 were too high. That misses our mark for the values. In tests, a final mesh 1.6 times as dense moved 9 solution energies by 0.03 eV on average (0.9% of their size, and 0.06 eV at most). Cells of twice the size moved 15 solution energies by 0.05 eV on average (1.4% of their size, and 0.19 eV at most). VASP in our DFT code's place moved 9 solution energies by 0.01 eV on average (0.3% of their size, and 0.03 eV at most).", "host": {"name": "Ta₂N", "structure": "ε-Fe₂N type, a hexagonal metal with half its octahedral holes filled", "space_group": "P-31m (162)", "r²SCAN lattice constants, Å": [5.29, 5.29, 4.931], "r²SCAN bulk modulus, GPa": 298, "supercell": "108 sites, at least 11.67 Å from their images", "formation energy, eV per atom": {"r²SCAN": -1.03, "PBEsol": -1.06, "RPBE": -0.78, "optB86b-vdW": -1.03, "r²SCAN in VASP": -1.03}, "r²SCAN mean Bader charges, e": {"Ta": 0.93, "N": -1.86}, "r²SCAN chemical potentials, in eV from the pure elements'": {"Ta-rich": {"Ta": 0.0, "N": -3.09}, "N-rich": {"Ta": -1.54, "N": 0.0}}}, "sites": {"on the Ta site": {"solution energy, eV": {"against pure Ta": {"r²SCAN": 2.08, "PBEsol": 1.99, "RPBE": 1.97, "optB86b-vdW": 1.97, "r²SCAN in VASP": 2.09}, "Ta-rich": {"r²SCAN": 2.08, "PBEsol": 1.99, "RPBE": 1.97, "optB86b-vdW": 1.97, "r²SCAN in VASP": 2.09}, "N-rich": {"r²SCAN": 0.54, "PBEsol": 0.4, "RPBE": 0.79, "optB86b-vdW": 0.42, "r²SCAN in VASP": 0.54}}, "agreement": "r²SCAN, PBEsol, RPBE and optB86b-vdW put its value against pure Ta from 1.97 to 2.08 eV, a spread of 5% of r²SCAN's value.", "in r²SCAN": {"guest's nearest atoms' distances, Å": {"N": [2.07, 2.16, 2.16]}, "guest's Bader charge, e": -0.12, "guest's Bader volume, Å³": 18.0, "guest's moment, μB": 0.0, "relaxation volume, Å³": -2.4, "those distances in the perfect crystal, Å": {"N": [2.14, 2.16, 2.16]}, "guest's distance from the site, Å": 0.1, "largest move of a host atom, Å": 0.05, "strain energy of the fixed cell, eV": 0.0, "atoms around the guest (x y z from it, Å)": "N 1.65 0.00 1.24; N -0.95 1.52 -1.21; N -0.95 -1.52 -1.21; Ta 2.53 1.50 0.02; Ta 2.53 -1.50 0.02; Ta 0.76 1.52 2.45; Ta 0.76 -1.52 2.45; Ta 0.78 1.52 -2.47; Ta 0.78 -1.52 -2.47; Ta -0.11 3.01 0.05; Ta -0.11 -3.01 0.05; Ta -1.87 0.00 -2.45; Ta -1.86 0.00 2.48; Ta -2.72 -1.52 0.02; Ta -2.72 1.52 0.02"}}, "added, as an interstitial": {"solution energy, eV": {"r²SCAN": 6.83, "PBEsol": 6.99, "RPBE": 6.68, "optB86b-vdW": 6.72}, "agreement": "r²SCAN, PBEsol, RPBE and optB86b-vdW put it from 6.68 to 6.99 eV, a spread of 5% of r²SCAN's value.", "in r²SCAN": {"form": "The guest lies off the sites, 1.18 Å from the nearest. Empty or shared sites: N (1.2 Å from the guest), Ta (1.5 Å from the guest). An atom of Ta (2.3 Å from the guest) lies off the sites, 2.07 Å from an atom of N. An atom of N (3.5 Å from the guest) lies off the sites, 2.14 Å from an atom of Ta.", "guest's nearest atoms' distances, Å": {"Ta": [2.28, 2.32, 2.43, 2.79, 2.84, 2.91]}, "guest's Bader charge, e": -1.55, "guest's Bader volume, Å³": 20.3, "guest's moment, μB": 0.0, "relaxation volume, Å³": 21.1, "atoms around the guest (x y z from it, Å)": "Ta -0.73 2.13 -0.35; Ta -0.73 -2.20 0.07; Ta 2.37 -0.44 -0.27; Ta -1.56 -0.19 2.31; Ta 1.04 1.38 2.26; Ta -1.52 -0.13 -2.47; Ta 1.11 -1.67 2.28; Ta 1.09 1.36 -2.50; Ta 1.07 -1.67 -2.49; N -2.49 1.46 -1.35; Ta -3.25 -0.14 -0.10; N -2.51 -1.76 1.17; N 0.24 3.09 1.22; N 2.88 1.37 -1.31", "strain energy of the fixed cell, eV": 0.29}}}, "compared": {"Ta-rich": {"lowest of these sites": {"r²SCAN": "Ta site", "PBEsol": "Ta site", "RPBE": "Ta site", "optB86b-vdW": "Ta site"}, "each route's highest saddle over the guest on its lowest site, eV": {"as an interstitial": {"r²SCAN": 7.31, "PBEsol": 7.32, "RPBE": 7.02, "optB86b-vdW": 7.02, "r²SCAN in VASP": 7.29}, "by Ta vacancies": {"r²SCAN": 5.75, "PBEsol": 6.04, "RPBE": 5.27, "optB86b-vdW": 5.82, "r²SCAN in VASP": 5.75}}, "lowest of these routes": {"r²SCAN": "by Ta vacancies", "PBEsol": "by Ta vacancies", "RPBE": "by Ta vacancies", "optB86b-vdW": "by Ta vacancies", "r²SCAN in VASP": "by Ta vacancies"}}, "N-rich": {"lowest of these sites": {"r²SCAN": "Ta site", "PBEsol": "Ta site", "RPBE": "Ta site", "optB86b-vdW": "Ta site"}, "each route's highest saddle over the guest on its lowest site, eV": {"as an interstitial": {"r²SCAN": 8.85, "PBEsol": 8.91, "RPBE": 8.2, "optB86b-vdW": 8.57, "r²SCAN in VASP": 8.84}, "by Ta vacancies": {"r²SCAN": 4.21, "PBEsol": 4.45, "RPBE": 4.1, "optB86b-vdW": 4.27, "r²SCAN in VASP": 4.2}}, "lowest of these routes": {"r²SCAN": "by Ta vacancies", "PBEsol": "by Ta vacancies", "RPBE": "by Ta vacancies", "optB86b-vdW": "by Ta vacancies", "r²SCAN in VASP": "by Ta vacancies"}}}, "run_times": ["r²SCAN relaxation of the perfect supercell, in our DFT code (108 atoms): 62 s on 16 vCPUs (AMD EPYC).", "r²SCAN single points at the full cutoff, on the fine mesh with a search for lower electronic states, and on the coarse mesh, in our DFT code (108 atoms): 356 s on 32 vCPUs (AMD EPYC).", "single points in PBEsol, RPBE, optB86b-vdW, in our DFT code (108 atoms): 112 s on 8 vCPUs (AMD EPYC).", "relaxations of a reference crystal or molecule in each functional, in our DFT code, 8 runs (1 to 9 atoms): 5 to 60 s each on 8 vCPUs (AMD EPYC).", "a search for single sites' forms with the learned potential PET-OMat-S 1.0, which only proposes structures (108 atoms): 81 s on 4 vCPUs (AMD EPYC).", "r²SCAN relaxations of one site, in our DFT code (108 atoms): 291 s on 8 vCPUs (Intel Xeon 6975P-C).", "r²SCAN single points at the full cutoff, on the fine mesh with a search for lower electronic states, and on the coarse mesh, in our DFT code, 5 runs (108 to 109 atoms): 33 to 44 s each on one H100.", "single points in PBEsol, RPBE, optB86b-vdW, in our DFT code, 2 runs (108 to 109 atoms): 11 to 34 s each on one H100.", "a search for forms and paths with the learned potential PET-OMat-S 1.0, which only proposes structures (109 atoms): 1,454 s on 8 vCPUs (AMD EPYC).", "a stretch of the search for the lowest path, which is many r²SCAN relaxations and elastic bands, in our DFT code (109 atoms): 601 s on one H100."]}